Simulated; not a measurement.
{"formula": "Li2PaZrS4", "space_group": "P2/m", "property": "relaxed structure and formation energy", "method": {"name": "r²SCAN", "program": "dft", "known_error": "On compounds of Pa to Cm in our tests, with or without rVV10, it missed over 50 measured formation enthalpies by 0.07 to 0.08 eV per atom and 147 volumes by 2.2% on average. Its competing phases and elements may have used any of our builds. Put on one zero, their energies agreed within 0.13 meV per atom in nine of ten, but about one magnetic run in fifty ended in another state."}, "notes": ["A learned potential took the relaxation's first steps, and DFT finished it. No distortion of lower symmetry was looked for, except any that an order of spins or orbitals brings, so the crystal may be unstable against one.", "The values with spin–orbit coupling rest on a further run, with no atom moved and the spins started along c. All the others leave it out. With Pa to Cm we haven't tested the coupling's effect on the formation energy against measurement, and it can differ much between functionals and between programs.", "The hull is built from a list of measured and predicted phases of these elements, in the same method. Most of those were relaxed by a learned potential and then loosely by DFT, which in a few left the potential's cell as it was.", "In our tests the cohesive energies of 22 transition metals missed by 0.4 eV per atom on average, and a compound carries its elements' errors in proportion.", "In our tests the cohesive energies of Th to Cm missed by up to 1 eV per atom.", "The states at the Fermi level are averaged over about 0.1 eV.", "A label such as Li1 counts that element's sites, in the structure's order.", "Our list of phases has no other structure of this formula, so none was compared.", "Few compounds of Pa have been made, so a missing competing phase is likelier than usual.", "A partly filled 5f shell has several states in r²SCAN, and a calculation can end in one that is up to 0.1 eV per atom above the lowest, with another gap and another ranking of the magnetic orders. In our tests, r²SCAN's volumes for metals with moments on uranium, plutonium or americium ran from 6% too small to 15% too large.", "Protactinium has no stable isotope, so this crystal is radioactive.", "DFT can miss strong correlation in the 5f bands of protactinium, so the real states at the Fermi level may be quite different.", "r²SCAN can give a metal moments that are too large, or that the real one lacks, and can choose the wrong order."], "caution": "Some of these results are doubtful; see the notes after them.", "values": {"formation_energy_eV_per_atom": -1.724, "energy_above_hull_meV_per_atom": 39, "cohesive_energy_eV_per_atom": 5.1, "band_gap_eV": 0.0, "states_at_fermi_level_per_eV_per_atom": 0.4, "unenhanced_sommerfeld_coefficient_mJ_per_K2_per_mol_of_atoms": 0.94, "density_g_per_cm3": 5.04, "volume_Å3_per_atom": 19.12, "magnetic_order": "antiferromagnetic", "kind_of_order_is_decided_in_this_method": true, "net_moment_μB_per_formula_unit": 0.0, "formation_energy_with_spin_orbit_eV_per_atom": -1.724, "band_gap_with_spin_orbit_eV": 0.0, "states_at_fermi_level_with_spin_orbit_per_eV_per_atom": 0.43, "dimensions_of_bonding": 3, "is_polar": false, "nearest_neighbours_Å": {"Li–S": 2.61, "Zr–S": 2.65, "Pa–S": 2.72}, "neighbours": {"Li1": "6 S (2 at 2.69 and 4 at 2.71 Å) [LiS₆ octahedron, angles 87 to 93°]", "Li2": "6 S (4 at 2.61 and 2 at 2.62 Å) [LiS₆ octahedron]", "Pa": "6 S (2 at 2.72 and 4 at 2.75 Å), 2 Pa at 3.73 Å and 4 Zr at 3.73 Å [PaS₆ octahedron, angles 85 to 95°]", "Zr": "6 S (4 at 2.65 and 2 at 2.66 Å) [ZrS₆ octahedron, angles 86 to 94°]", "S1": "3 Li (2 at 2.61 and 1 at 2.69 Å), 1 Zr at 2.66 Å and 2 Pa at 2.75 Å", "S2": "3 Li (1 at 2.62 and 2 at 2.71 Å), 2 Zr at 2.65 Å and 1 Pa at 2.72 Å"}, "shortest_distances_of_other_pairs_Å": {"Li–Li": 3.73, "Zr–Zr": 3.73, "Li–Pa": 3.83, "Li–Zr": 3.83}, "lowest_mixture_of_other_formulas": [{"formula": "LiZrS2", "space_group": "P6_3/mmc", "share_of_atoms": 0.5, "formation_energy_eV_per_atom": -1.772, "structure_is_from": "Alexandria"}, {"formula": "Pa2S3", "space_group": "Pnma", "share_of_atoms": 0.312, "formation_energy_eV_per_atom": -1.901, "structure_is_by_analogy": true}, {"formula": "Li2S", "space_group": "Fm-3m", "share_of_atoms": 0.188, "formation_energy_eV_per_atom": -1.511, "structure_is_from": "the Materials Project"}], "energy_above_that_mixture_meV_per_atom": 39}, "structure": {"cell": {"a": 6.473, "b": 3.727, "c": 6.689, "beta": 108.56}, "sites": [["Li", "1a", 0, 0, 0], ["Li", "1e", 0.5, 0.5, 0], ["Pa", "1f", 0, 0.5, 0.5], ["Zr", "1g", 0.5, 0, 0.5], ["S", "2m", 0.2652, 0, 0.7611], ["S", "2n", 0.261, 0.5, 0.2509]], "relaxed_in": "r²SCAN", "before_relaxation": {"source": "a calculated one from the Alexandria database", "space_group": "P2/m", "cell": {"a": 6.381, "b": 3.708, "c": 6.731, "beta": 108.45}, "sites": [["Li", "1a", 0, 0, 0], ["Li", "1e", 0.5, 0.5, 0], ["Pa", "1f", 0, 0.5, 0.5], ["Zr", "1g", 0.5, 0, 0.5], ["S", "2m", 0.2624, 0, 0.7616], ["S", "2n", 0.2573, 0.5, 0.2485]]}}, "notes_on_the_results": {"notes": ["Through its 6 S, Li1 shares edges with 6 Li, 4 Pa and 2 Zr, and corners with 6 Zr. Through its 6 S, Li2 shares edges with 6 Li, 2 Pa and 4 Zr, and corners with 6 Pa. Through its 6 S, Pa shares edges with 6 Li, 2 Pa and 4 Zr, and corners with 6 Li. Through its 6 S, Zr shares edges with 6 Li, 4 Pa and 2 Zr, and corners with 6 Li.", "The formation energy is relative to bcc Li, tetragonal Pa, ω-Zr (lower in r²SCAN than its usual form) and orthorhombic S₈.", "The moments on protactinium are the spins alone, without the orbital moment, which opposes the spin and is usually as large or larger. The real moments on protactinium, and their order, may be quite different, and in many such metals they vanish."]}, "run_times": {"relaxation_and_ground_state": ["The learned potential PET-MAD, first guess at the structure, which DFT may not use (8 atoms): 8 s on 4 vCPUs (AMD EPYC).", "r²SCAN single point, 7 runs (8 atoms): from 11 s (240 k-points, light settings) to 28 s (240 k-points, spin-polarised, light settings) on 4 vCPUs, summing to 2.2 min.", "r²SCAN single point, 13 runs (spin-polarised): from 4 s (8 atoms, 252 k-points, light settings) to 38 s (16 atoms, 320 k-points) on 16 vCPUs, summing to 3.7 min.", "r²SCAN relaxation, 2 runs (spin-polarised): 18 s (8 atoms, 250 k-points, 6 steps) and 95 s (16 atoms, 320 k-points, 5 steps) on 16 vCPUs (Intel Xeon).", "r²SCAN single point (32 atoms, 63 k-points, spin-polarised, light settings): 63 s on 16 vCPUs (Intel Xeon).", "r²SCAN single point with band energies (16 atoms, 320 k-points, bands at 226 k-points, spin-polarised): 69 s on 16 vCPUs (Intel Xeon).", "r²SCAN single point with density of states (16 atoms, 70 k-points, 560-point k-mesh for the density of states, spin-polarised): 30 s on 16 vCPUs (Intel Xeon).", "r²SCAN+SOC single point with density of states (16 atoms, 70 k-points, 560-point k-mesh for the density of states): 47 s on 16 vCPUs (AMD EPYC).", "Together these used 2.6 vCPU-hours."]}}